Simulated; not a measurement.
{"formula": "YCu3", "space_group": "Pmmn", "property": "orbital make-up of the electronic states", "method": {"name": "r²SCAN, with Löwdin's projections of the states", "program": "our DFT code", "known_error": "In our tests on 61 crystals, our DFT code and VASP agreed within 0.05 eV on a centre and 1 point on a share nine times in ten, but another choice of orbitals often changes a share by 10 to 60% of itself, and typically moves a centre by 0.1 eV, or by 0.3 for an early metal's d and 0.7 for a metal's p."}, "notes": ["Our DFT code projects the states on free atoms' orbitals, made orthogonal by Löwdin's method, and our own script averages over energy, so counts and shares are approximate.", "A shell's centre is the mean energy of the middle 80% of its filled states, over all its element's atoms, and its marks are the means around their 10% and 90% points. Its count includes its share of the bonds, so a formally empty shell has one too.", "Energies are from the Fermi level, and states are counted down to −12 eV, or −17 for Y 4d. A shell may have gaps between its marks, so its centre is a mean and needn't be a level. Weight in a distant band can pull a mark far out, and the centre too.", "Densities of states are of both spins, and are converged to about 5%, except beside narrow peaks and in dips. Those at the Fermi level are averaged over about 0.1 eV, so beside a steep edge they take in its tail.", "The rest of the states lies in shells that aren't named, such as most elements' outer s, or in no orbital, as between the atoms. Most metals' empty p shells aren't projected on, so their neighbours' counts and shares take in part of that weight.", "The d shell of Y is wide enough to take in part of the neighbours' states, so its weight in the filled states and at the Fermi level can be too high."], "caution": "The crystal's structure or ground state is in some doubt; see the notes after the results.", "structure": {"origin_choice": 2, "cell": {"a": 4.167, "b": 5.867, "c": 5.401}, "sites": [["Y", "2a", 0.25, 0.25, 0.1186], ["Cu", "2b", 0.25, 0.75, 0.286], ["Cu", "4e", 0.25, 0.0357, 0.6238]], "relaxed_in": "r²SCAN", "starting_structure": "a calculated one from the Alexandria database"}, "values": {"filled_shells": {"Y 4d": {"electrons_per_atom": 2.2, "centre_eV": -2.28, "lower_mark_eV": -5.0, "upper_mark_eV": -0.2}, "Cu 3d": {"electrons_per_atom": 9.7, "centre_eV": -3.2, "lower_mark_eV": -4.3, "upper_mark_eV": -2.2}}, "states_at_the_fermi_level_per_eV_per_atom": 0.61, "mean_states_per_eV_per_atom_in_ranges_from_the_fermi_level": {"−1.5 to 0 eV": 0.45, "−0.3 to 0 eV": 0.54, "0 to 0.3 eV": 0.59, "0 to 1.5 eV": 0.61}, "shares_at_the_fermi_level_percent": {"Y 4d": 48, "Cu 3d": 15, "the rest": 38}, "states_at_the_fermi_level_per_eV_per_atom_of_its_element": {"Y 4d": 1.16, "Cu 3d": 0.12}}, "ground_state": {"method": "r²SCAN", "program": "our DFT code", "energy_above_hull_meV_per_atom": 49, "magnetic_order": "none"}, "notes_on_the_results": {"notes": ["Within 1.5 eV of the Fermi level the density of states, per eV and atom and averaged over about 0.1 eV, is highest (0.68) at +1.35 eV. Within 1.5 eV of the Fermi level it is lowest (0.36) at −1.45 eV.", "The remaining notes are on the crystal's structure and ground state.", "Learned potentials relaxed some other structures of this formula and put them higher, and DFT didn't calculate them, so one may still be lower."]}, "run_times": {"this_property": ["Our DFT code, r²SCAN single point with density of states (8 atoms, 378 k-points, 2,112-point k-mesh for the density of states): 30 s on 16 vCPUs (Intel Xeon)."]}}